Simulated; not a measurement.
{"step": "TiCl4* + SiI3* → TiCl3* + SiClI3*", "face": "C49-TiSi₂(021)", "about": "Part of a network of reactions for the thermal atomic layer deposition of TiSi2 on itself. The slab was cut from the crystal at rev-vdW-DF2's lattice (a = 3.537, b = 13.585, c = 3.572 Å), and is 8.6 Å thick, with its lowest 56% of atoms held and Si outermost. In rev-vdW-DF2 it had the lowest surface energy, by only 0.1%, of 34 endings of 9 low-index faces that aren't polar, each in its smallest cell, at chemical potentials midway between those of the film's equilibria with its two neighbouring solids. In rev-vdW-DF2's tests of this slab with Cl, CO and an adatom, a finer k-mesh than the energies' moved an energy of adsorption by up to 0.010 eV (0.7%), a wider cell (where the site was the same) by 0.01 eV (0.8%), and more held layers by 0.04 eV (3.3%), where the percentages are of those energies' mean size. By rev-vdW-DF2's static energies this ending would take up more Si even at the film's Si-poor limit, so a lone fragment here binds to a face that would probably be partly covered. The solid TiSi2 of a cycle's reactions is the usual form, against which this one's static energy is -0.015 eV an atom in rev-vdW-DF2. The film is taken to be this form of the crystal, though it may grow in another, or be amorphous.", "method": "Plane-wave PAW DFT in our DFT code. rev-vdW-DF2 made the structures and vibrations, from starts that learned potentials proposed, and r²SCAN+rVV10, optB88-vdW and RPBE are single points on those structures. optB88-vdW is close kin to rev-vdW-DF2, so their agreement shows little, and RPBE has no dispersion, so it binds large fragments too weakly. A star marks what is adsorbed. Each fragment is alone in its cell on a clean face, where a film that grows is crowded and rough. Energies are electronic, with no zero-point energy unless they say so. The slab is Ti30Si60, with its lowest 50 atoms held, in a cell of 1.36 nm² by 27.5 Å, with a dipole correction. Its k-mesh is 2×2 shifted for structures and 3×3 for energies, which are extrapolated from a Gaussian smearing of 0.2 eV. Each energy had a search for lower electronic states. rev-vdW-DF2's also tested for a magnet, and the other methods have spin only where it found one. Wavenumbers are with the slab held still, so by the reduced mass the stretch of a bond to one of its atoms is too low, by up to about half where that atom is much the lighter. Reactants and products are each at their lowest found, and apart, from runs that aren't among those timed here. For a metal complex that any cycle doses, a whole silane, H2, O2, O3 and N2O, that is only among the forms in which it lands from the gas. Atoms count as bonded within 1.22 times the sum of their covalent radii plus 0.1 Å, and hollows of different stacking aren't told apart.", "search": "The learned potential PET-MAD began 36 scans and 80 guesses with the bonds half made, and refined the lowest. Another learned potential climbed from 32 copies of the lowest tops. DFT tried 1 of the lowest paths, and a lower one may exist. Moves between sites and conformers are taken to be faster than the step. One calculator jumped between all these structures, which is the likely cause of any warning on its trajectory's energy.", "known_errors": ["Against 15 barriers of small molecules on Ru, Rh, Ir and NiAl, derived from measurements (three are those of functionals that match molecular beams, one of them RPBE), the mean absolute error was 0.41 eV (46% of the mean size) in rev-vdW-DF2, 0.50 (55%) in r²SCAN+rVV10, 0.35 (39%) in optB88-vdW and 0.16 (18%) in RPBE. On average rev-vdW-DF2 put the 7 from the gas 0.56 eV (77%) too low, the 5 splittings on the surface 0.29 eV (31%) too low and the 3 recombinations 0.28 eV (22%) too high. In rev-vdW-DF2, 29 differences between them of over 0.2 eV (0.87 on average) were 58% off, and 86% had the right sign. So rev-vdW-DF2 missed our pass mark (0.2 eV and 25%, with differences under 50% off and 85% right in sign). RPBE met it. Trends between faces are barely tested. No measured case had a halogen, a precursor or a large ligand, or was on Mo or a silicide.", "In all 26 whole reactions that were checked against tabulated enthalpies (of metal halides, carbonyls and RuO₄), all four methods put the way from the gaseous precursor to the film too far uphill, by a mean 1.6 to 1.9 eV a molecule (47% to 57% of the mean size). Their spread doesn't show this error, and how it's shared among the steps is unknown.", "A random 162 steps were searched again on PET-MAD alone, about three times as hard and from another seed. In rev-vdW-DF2 its top was over 0.1 eV lower (about 14% of a typical barrier) in 24, and that much higher in 11. Only 10 of the lower ones were converged saddles that lead to the products, and those were at most 0.5 eV lower.", "As a test of the program alone, VASP made r²SCAN+rVV10 single points on the same structures for 1099 steps of smaller fragments without spin. Its barriers differed from our DFT code's by a mean 0.004 eV (0.6% of their mean size), and by at most 0.03."], "outcome": "The top is a saddle that was converged on DFT's forces, with a negative curvature along its mode. DFT relaxations from its two sides gave the structures before and after it. Those could stop at 0.05 eV/Å, so either may be a shelf and no true minimum. It's the highest point of a path of several stages, not all of which DFT followed. The reactants are still whole on both sides of this saddle, so it only changes how they're bound. A further search went on from there towards the products, and its top lies 0.17 eV lower in rev-vdW-DF2, though that is no converged saddle.", "top_above_the_reactants_eV": {"rev-vdW-DF2": 0.47, "r²SCAN+rVV10": 0.35, "optB88-vdW": 0.39, "RPBE": 0.74, "range": "0.39 eV, 80% of their mean size (0.12 eV without RPBE)"}, "rates": {"about": "By transition-state theory, at kT/h over the highest in free energy of the top and the two sides, with no tunnelling, diffusion or count of equivalent paths. Where two fragments meet, a constant is per site, and is to be multiplied by both coverages. The adsorbate's atoms vibrate harmonically on a rigid slab, with imaginary modes and those under 50 cm⁻¹ raised to that, which understates the entropy of what is loosely bound.", "°C": [200, 300, 400], "forward": {"rev-vdW-DF2_zero_point_change_to_the_top_eV": -0.01, "rev-vdW-DF2_prefactor_over_the_top_at_300_°C_per_s": "1.6e+12", "log10_rate_constant_per_s": {"rev-vdW-DF2": [7.3, 8.1, 8.8], "r²SCAN+rVV10": [8.6, 9.2, 9.7], "optB88-vdW": [8.2, 8.9, 9.4], "RPBE": [4.4, 5.7, 6.7], "range": [4.2, 3.5, 3.0], "range_without_RPBE": [1.3, 1.1, 0.9]}}, "backward": {"rev-vdW-DF2_zero_point_change_to_the_top_eV": -0.03, "rev-vdW-DF2_prefactor_over_the_top_at_300_°C_per_s": "3.4e+13", "log10_rate_constant_per_s": {"rev-vdW-DF2": [12.2, 12.5, 12.7], "r²SCAN+rVV10": [11.6, 11.9, 12.2], "optB88-vdW": [11.7, 12.0, 12.3], "RPBE": [9.7, 10.4, 10.9], "range": [2.5, 2.1, 1.8], "range_without_RPBE": [0.6, 0.6, 0.5]}}}, "in_rev-vdW-DF2": {"apart": {"TiCl4*": "no bond to the slab", "SiI3*": "I to 1 Si and 1 Ti; Si to 1 Si and 1 Ti; I to 1 Si and 2 Ti", "TiCl3*": "Ti to 2 Si and 2 Ti; Cl to 2 Ti (×2)", "SiClI3*": "no bond to the slab"}, "along_the_path": {"before": {"eV_against_the_top_on_the_structures_mesh": -0.22, "parting_Ti1–Cl4_Å": 2.19, "forming_Cl4–Si7_Å": 4.19, "bonded": "Si to 1 Si; I to 1 Si and 1 Ti"}, "top": {"eV_against_the_top_on_the_structures_mesh": 0.0, "parting_Ti1–Cl4_Å": 2.29, "forming_Cl4–Si7_Å": 3.37, "bonded": "Ti to 1 Si; Si to 1 Si; I to 1 Si and 1 Ti"}, "after": {"eV_against_the_top_on_the_structures_mesh": -0.33, "parting_Ti1–Cl4_Å": 2.41, "forming_Cl4–Si7_Å": 3.13, "bonded": "Ti to 2 Si and 1 Ti; Cl to 1 Si (×2); Cl to 1 Ti; Si to 1 Si; I to 1 Si and 1 Ti"}}, "at_the_top": {"bonds_to_the_slab_Å": {"Ti1–Si(s)": [2.94], "Si7–Si(s)": [2.36], "I8–Si(s)": [2.66], "I8–Ti(s)": [2.94]}, "own_bonds_Å": {"Ti1–Cl2": 2.21, "Ti1–Cl3": 2.22, "Ti1–Cl4": 2.29, "Ti1–Cl5": 2.22, "I6–Si7": 2.49, "Si7–I8": 2.75, "Si7–I9": 2.48}, "bader_charge_e": -0.6, "bader_charges_e": {"Ti1": 1.83, "Cl2": -0.55, "Cl3": -0.5, "Cl4": -0.61, "Cl5": -0.54, "I6": -0.37, "Si7": 0.81, "I8": -0.29, "I9": -0.39}, "work_function_eV": {"clean": 4.95, "with_it": 5.1}, "d_band_centre_of_the_bonded_atoms_when_clean_eV": 1.01, "largest_move_of_a_slab_atom_Å": 0.42, "wavenumbers_cm-1": "39i 19 20 31 34 39 40 45 53 57 69 72 76 92 100 107 115 131 133 156 220 298 346 351 389 415 442", "structure_Å": "Ti1 0.00 0.00 2.94; Cl2 -0.53 -2.15 2.85; Cl3 0.87 0.21 4.96; Cl4 1.91 0.73 1.90; Cl5 -1.73 1.38 3.05; I6 4.19 -2.02 3.19; Si7 5.14 -0.21 1.77; I8 7.72 -1.15 1.59; I9 5.53 1.81 3.15; Si(s) -0.72 -0.02 0.09; Si(s) 4.26 0.06 -0.41; Ti(s) 8.58 -0.20 -1.06; Si(s) 6.77 -2.33 -0.59"}}, "notes": ["TiCl4* is taken as it lands from the gas, with no full bond from its Ti to the slab. A form with one may be much lower, and may be the one in which it lands on another face.", "SiClI3* is taken as it lands from the gas, with no full bond from its Si to the slab. A form with one may be much lower, and may be the one in which it lands on another face."], "doubts": ["Some of these results are doubtful; see the notes after them."], "notes_on_the_results": {"doubts": ["SiI3* moves an atom of the slab by 1.19 Å, so it doesn't simply lie on the face as that was cut.", "TiCl3* moves an atom of the slab by 1.33 Å, so it doesn't simply lie on the face as that was cut."]}, "run_times": ["a search for a fragment's poses with the learned potential PET-MAD (95 atoms): 614 s on 16 vCPUs (Intel Xeon).", "a search for a step's saddles with the learned potential PET-MAD, 2 runs (99 atoms): 2,216 to 6,301 s each on 16 vCPUs (Intel Xeon).", "rev-vdW-DF2 search for a saddle and its ends in our DFT code, with the learned potential PET-MAD choosing the steps, 2 runs (99 atoms): 815 to 3,904 s each on 16 vCPUs (AMD EPYC, Intel Xeon).", "rev-vdW-DF2 relaxation of a slab in our DFT code (90 atoms): 52 s on 16 vCPUs (Intel Xeon).", "rev-vdW-DF2 single point on a slab in our DFT code, with a search for lower electronic states, 3 runs (90 to 99 atoms): 22 to 345 s each on 16 vCPUs (AMD EPYC).", "r²SCAN+rVV10 single point on a slab in our DFT code, with a search for lower electronic states, 2 runs (90 to 99 atoms): 124 to 572 s each on 16 vCPUs (AMD EPYC, Intel Xeon).", "optB88-vdW single point on a slab in our DFT code, with a search for lower electronic states, 2 runs (90 to 99 atoms): 35 to 68 s each on 16 vCPUs (AMD EPYC, Intel Xeon).", "RPBE single point on a slab in our DFT code, with a search for lower electronic states, 2 runs (90 to 99 atoms): 38 to 42 s each on 16 vCPUs (AMD EPYC).", "searches for saddles and their ends with a learned potential, and not DFT (99 atoms): 24 s on one shared H100.", "rev-vdW-DF2 relaxation of a held top in our DFT code, with the learned potential PET-MAD choosing the steps (99 atoms): 123 s on 16 vCPUs (Intel Xeon).", "rev-vdW-DF2 force constants of an adsorbate by finite differences in our DFT code, 2 runs (99 atoms): 392 to 517 s each on 16 vCPUs (AMD EPYC)."]}